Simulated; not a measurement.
{"formula": "LaIr2Sn2", "space_group": "P4/nmm", "property": "optical response and colour of a metal", "method": {"name": "r²SCAN", "program": "dft", "known_error": "In our tests on 21 metals, its reflectance near 633 nm missed the measured one by 4 percentage points in the median, but by 19 to 28 in copper, TiN and AuAl₂, and in an earlier test by 38 in VN."}, "notes": ["The spectrum is that of independent particles, without local fields or spin–orbit coupling. The free electrons' damping isn't calculated, but taken as 0.1 eV. The transitions between bands are smeared by 0.1 eV, and their lifetimes, which would smooth peaks and dips, are left out.", "A reflectance is a flat surface's at normal incidence, and the colour is that of its mirror reflection in daylight. They and ε are means over polarisations. The film is free-standing and has that mean ε, and the sunlight is AM1.5G. The sphere is far smaller than the wavelength, and a value for a range is a mean over photon energy.", "r²SCAN misplaces the f levels of La, so the transitions from or to them are unreliable.", "The lowest plasmon is taken as the first energy at which ε₁ rises through zero with an ε₂ under 2, or under 5 if that zero is sharp. The strongest peak of energy loss can lie far higher. Over 8 eV ε₁ often grazes zero, so the plasmon can be many eV wide, and another zero could have counted. Its energy hasn't been tested against measurement."], "values": {"unscreened_plasma_energy_of_free_electrons_eV": 3.68, "least_unscreened_plasma_energy_over_polarisations_eV": 2.16, "polarisation_of_plasmon_and_onset": "across c", "lowest_plasmon_eV": 14.33, "interband_onset_eV": null, "reflectance_percent": {"450 nm": 45, "550 nm": 48, "633 nm": 49, "650 nm": 49}, "permittivity_at_633_nm": {"ε1": 1.7, "ε2": 16}, "interband_ε2": {"0.5 eV": 33, "0.75 eV": 40, "1 eV": 40, "1.25 eV": 29, "1.5 eV": 20, "2 eV": 16, "3 eV": 11, "5 eV": 8.2}, "colour_CIELAB": {"L*": 75, "a*": 0, "b*": 3, "C*": 3}, "sunlight_absorbed_by_an_opaque_piece_percent": 45, "daylight_through_a_10_nm_film_percent": 29, "width_of_hyperbolic_range_eV": 0.02, "absorption_of_a_small_sphere_in_water_um2_per_um3": {"400 to 700 nm": 18, "700 to 1350 nm": 6.0}, "mean_interband_ε2_from_800_to_2500_nm": 33}, "structure": {"origin_choice": 2, "cell": {"a": 4.484, "c": 10.897}, "sites": [["La", "2c", 0.25, 0.25, 0.2493], ["Ir", "2a", 0.75, 0.25, 0], ["Ir", "2c", 0.25, 0.25, 0.6327], ["Sn", "2b", 0.75, 0.25, 0.5], ["Sn", "2c", 0.25, 0.25, 0.8707]], "relaxed_in": "r²SCAN", "starting_structure": "a calculated one, made by putting other elements into a structure from the Materials Project or the Crystallography Open Database and relaxing it with the learned potential PET-OMat"}, "ground_state": {"method": "r²SCAN", "program": "dft", "energy_above_hull_meV_per_atom": 0, "magnetic_order": "none"}, "notes_on_the_results": {"notes": ["The free electrons' plasma energy is 3.68 eV (4.2 across c and 2.2 along c). The plasmon is given for light polarised across c, where the crystal conducts best. That polarisation's ε₁ first rises through zero at 0.82 eV, but with an ε₂ of 25 that is too damped to count as a plasmon. The lowest zero that is sharp, or has little loss, is the plasmon at 14.33 eV.", "Up to 8 eV, the mean ε₂ of the transitions between bands has a local peak of 48 at 0.9 eV. For light polarised across c, the ε₂ of the transitions between bands is already over 1 at 0.3 eV, the lowest energy that is looked at, so no onset is given. A clear window, in which it stays under 1 just above the plasmon, is looked for only where the plasmon lies under 5 eV.", "At 633 nm, by axis, ε is 2.9 + 18i across c and −0.62 + 13i along c. Depending on the polarisation, it reflects 49% across c and 47% along c, a contrast of 2 points.", "The absorption of a small sphere of it in water has no strong, clear peak between 0.5 and 5 eV, but rises to 50 μm² per μm³ by 5 eV. The sphere's plasmon needs ε₁ near −3.5 and a small ε₂.", "From 5.31 eV to 6.65 eV, ε₁ is negative for one polarisation and positive for another, and that is the widest of several such stretches. But to count as hyperbolic it has to be larger in size than ε₂ in both, and no such range is 0.05 eV wide. Within that stretch it comes nearest at 6.24 eV, where ε is 1.3 + 7.3i across c and −1.2 + 6.9i along c."]}, "run_times": {"this_property": ["r²SCAN single point with independent-particle optics (10 atoms, 294 k-points, 147-point k-mesh for the optics, 183 bands, k·p interpolation between the k-points): 1.9 min on 4 vCPUs (AMD EPYC)."]}}